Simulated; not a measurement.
{"formula": "CaCo3O(PO4)3", "space_group": "P2_1/m", "property": "orbital make-up of the electronic states", "method": {"name": "r²SCAN+U (U = 2.3 eV on Co), with Löwdin's projections of the states", "program": "our DFT code", "known_error": "In our tests on eleven compounds of Cr to Ni, VASP's U, which acts on other orbitals than our DFT code's, gave the d states 1 to 9 points more of the valence edge, in one made the lowest empty state another band's, and moved the d states' centre up by up to 0.4 eV and the anion's p down by up to 0.6 in the five where those were compared, while another choice of orbitals often changes a share by 10 to 60% of itself."}, "notes": ["Our DFT code projects the states on free atoms' orbitals, made orthogonal by Löwdin's method, and our own script averages over energy, so counts and shares are approximate.", "A shell's centre is the mean energy of the middle 80% of its filled states, over all its element's atoms, and its marks are the means around their 10% and 90% points. Its count includes its share of the bonds, so a formally empty shell has one too.", "What a shell has below the lowest energy that is counted, as in the 2s bands of N, O and F, is left out, so its count can be short.", "Energies are from the valence-band top, and states are counted down to −12 eV. A shell may have gaps between its marks, so its centre is a mean and needn't be a level. Weight in a distant band can pull a mark far out, and the centre too.", "The U lowers the filled states of the shell that it acts on and raises the empty ones, so these figures depend on its size.", "The shares of the highest filled and the lowest empty state are means over any states that are degenerate with them. Those within 0.3 eV can differ, since a flatter band nearby can outweigh that state.", "The rest of the states lies in shells that aren't named, such as most elements' outer s, or in no orbital, as between the atoms. Most metals' empty p shells aren't projected on, so their neighbours' counts and shares take in part of that weight.", "The empty d shell of Ca is projected on for the shares, and not for the counts.", "The d shell of Ca is wide enough to take in part of the neighbours' states, so its weight in the filled states can be too high.", "The remaining notes are on the crystal's structure and ground state.", "In our tests on oxides, the gap in r²SCAN with a U missed measured ones by 0.5 eV on average, and was about as often too wide as too narrow.", "r²SCAN+U can choose the wrong magnetic order, or give one to a crystal that really has none."], "caution": "The crystal's structure or ground state is in some doubt; see the notes after the results.", "values": {"filled_shells": {"Co 3d": {"electrons_per_atom": 6.8, "centre_eV": -4.74, "lower_mark_eV": -7.2, "upper_mark_eV": -1.3}, "P 3p": {"electrons_per_atom": 1.0, "centre_eV": -5.25, "lower_mark_eV": -7.0, "upper_mark_eV": -2.6}, "O 2p": {"electrons_per_atom": 5.1, "centre_eV": -3.08, "lower_mark_eV": -6.8, "upper_mark_eV": -0.7}}, "shares_within_0.3_eV_of_the_valence_band_top_percent": {"O 2p": 84, "Co 3d": 13, "the rest": 2}, "shares_within_0.3_eV_of_the_conduction_band_bottom_percent": {"Co 3d": 76, "O 2p": 22, "the rest": 2}, "shares_of_the_highest_filled_state_percent": {"O 2p": 76, "Co 3d": 21, "Ca 3d": 1, "the rest": 3}, "shares_of_the_lowest_empty_state_percent": {"Co 3d": 78, "O 2p": 21, "the rest": 1}}, "structure": {"cell": {"a": 7.393, "b": 6.323, "c": 10.139, "beta": 100.32}, "sites": [["Ca", "2e", 0.3353, 0.25, 0.8028], ["Co", "2a", 0, 0, 0], ["Co", "2e", 0.3479, 0.25, 0.2039], ["Co", "2e", 0.7944, 0.25, 0.4345], ["P", "2e", 0.2204, 0.25, 0.4877], ["P", "2e", 0.6815, 0.25, 0.1119], ["P", "2e", 0.7398, 0.25, 0.7595], ["O", "2e", 0.0263, 0.25, 0.3976], ["O", "2e", 0.125, 0.25, 0.0953], ["O", "2e", 0.3614, 0.25, 0.3964], ["O", "2e", 0.4883, 0.25, 0.0291], ["O", "2e", 0.6383, 0.25, 0.2559], ["O", "2e", 0.7937, 0.25, 0.6221], ["O", "2e", 0.9221, 0.25, 0.8661], ["O", "4f", 0.2072, 0.5497, 0.9055], ["O", "4f", 0.2433, 0.06, 0.5841], ["O", "4f", 0.3786, 0.5614, 0.2141]], "relaxed_in": "r²SCAN+U (U = 2.3 eV on Co)", "starting_structure": "a calculated one from the Materials Project"}, "ground_state": {"method": "r²SCAN+U", "program": "our DFT code", "energy_above_hull_meV_per_atom": 36, "magnetic_order": "antiferromagnetic", "kind_of_order_is_decided_in_this_method": false}, "notes_on_the_results": {"notes": ["The remaining notes are on the crystal's structure and ground state.", "The electrons with a U may settle in several states, and this is the lowest that a search found in this cell."]}, "run_times": {"this_property": ["Our DFT code, r²SCAN+U single point with density of states, 2 runs (80 atoms, 36 k-points, 216-point k-mesh for the density of states, spin-polarised): 17 to 19 min each on 16 vCPUs (AMD EPYC).", "Of these, the runs added for the analysis of the shells (methods run: r²SCAN+U) used 5.1 vCPU-hours.", "Of these, the runs added for the analysis of the band edges (methods run: r²SCAN+U) used 4.5 vCPU-hours.", "A calculation may also rest on runs that weren't added for it."]}}